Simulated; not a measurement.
{"guest": "O", "face": "C49-TiSi₂(021)", "about": "O on the face and between the atoms under it. That bears on whether it gathers at the face of a growing film of TiSi2, or is buried in it. The face was cut from the crystal with a = 3.54, b = 13.59, c = 3.57 Å, with Si outermost. By rev-vdW-DF2's static energies this ending would take up more Si even at the film's Si-poor limit, so the real face would probably be partly covered.", "coverage": "1 O atom in the cell, or 1.2 on each nm²", "method": "Plane-wave PAW DFT in VASP 6.6.1, with its usual datasets at 450 eV. rev-vdW-DF2 made the structures, from the proposals of the learned potential PET-MAD. RPBE, BEEF-vdW and r²SCAN+rVV10 are single points on those, with all lengths scaled to each one's own lattice. The face is an ideal one, in a small cell with no other defect, and energies are electronic unless they say otherwise. The slab is Ti24Si48, 11.8 Å thick with its lowest 24 atoms held, in a cell of 0.81 nm² by 25.3 Å. Its k-mesh is 2×2 shifted for structures and 4×4 shifted for energies, which are extrapolated from a Gaussian smearing of 0.2 eV, and have a dipole correction. The slab's runs have no spin, and each state was tested for a magnet from one start in rev-vdW-DF2. Against rev-vdW-DF2's, lengths are +0.8% in RPBE, -0.1% in BEEF-vdW, -0.4% in r²SCAN+rVV10. A depth is measured from the surface that a ball of radius 4 Å traces as it rolls over the film's nuclei. An atom is on the face where that is negative, shallow down to 2.37 Å, and deep from there to 4.73 Å.", "search": "PET-MAD relaxed 224 starts of the atom, on the face and under it, and found 40 minima that leave the other atoms on their sites. DFT relaxed the lowest few of each zone, and also started in up to three shallow holes where PET-MAD has no minimum. A zone's state is the lowest that ended there. Any structure in which whole planes of the film had slid was set aside, even if lower, since these values are for the unfaulted film. PET-MAD then tried 37 bands between near minima, and 48 pushes of the atom. A top is the highest saddle that DFT converged on the lowest route that was found between two states, and was followed down on both sides. A route may begin at any site on the face whose depth is less than −0.8 Å, since moves along the face are taken to be easier. A lower state or route may exist, and a hop this near the face needn't have the bulk's barrier. Last, as a test, each buried state with a film atom over 0.6 Å off its clean site was shaken at random, by about 0.08 Å an atom, and relaxed again. One such shake can miss an unstable state.", "known_errors": ["Our check against measurements, mostly quoted ones, had only lone atoms in pure metals, with no halogen and only two on a lattice site. It added the interstitials' zero-point energies. For the deepest H's energy against the enthalpy of solution in the bulk, in 14 cases (H), rev-vdW-DF2 was off by a mean 0.11 eV (24% of their mean size), and by 21% in the changes between them, which met our mark. The first figure is 42% in RPBE, 52% in BEEF-vdW and 23% in r²SCAN+rVV10. For the face's state against the deepest, beside the enthalpy of segregation, in 15 cases (C, S, Si and H), rev-vdW-DF2 was off by a mean 0.29 eV (23% of their mean size), and by 56% in the changes between them, which missed our mark. The first figure is 25% in RPBE, 25% in BEEF-vdW and 30% in r²SCAN+rVV10. Those on a lattice site were off by 0.70 eV (50%) and 0.75 eV (79%), against measurements that we had marked beforehand as weak.", "For the barriers against measured ones, most of which are of diffusion in the bulk and were set beside the inner hop's, in 15 cases (C, H, N and O), rev-vdW-DF2 was off by a mean 0.24 eV (18% of their mean size), and by 34% in the changes between them, which missed our mark. The first figure is 17% in RPBE, 19% in BEEF-vdW and 19% in r²SCAN+rVV10.", "In random samples, the differences between a case's states and tops moved by a mean 0.01 eV (1% of their mean size) and at most 0.10 eV, in 174 cases, with two more k-points each way in rev-vdW-DF2. Lone atoms' formation energies then moved by a mean 0.01 eV (1% of their mean size) and at most 0.14 eV, in 171 cases. The Bader charges' grid wasn't tested.", "Our DFT code, a second code with its own datasets, differed on the energies between states and tops by a mean 0.02 eV (1% of their mean size) and at most 0.14 eV, in 122 cases, and in r²SCAN+rVV10 by a mean 0.02 eV (1% of their mean size) and at most 0.15 eV, in 122 cases. It didn't repeat the formation energies.", "On lattice sites, a larger slab moved those differences in rev-vdW-DF2 by a mean 0.11 eV (13% of their mean size) and at most 0.53 eV, in 18 cases, and the formation energies by a mean 0.09 eV (5% of their mean size) and at most 0.59 eV, in 20 cases.", "Between the atoms, a larger slab moved those differences in rev-vdW-DF2 by a mean 0.08 eV (4% of their mean size) and at most 0.37 eV, in 9 cases, and the formation energies by a mean 0.05 eV (4% of their mean size) and at most 0.20 eV, in 9 cases.", "With three times the starts, on the same potential, 1 of 119 states and 1 of 15 tops were new or over 0.05 eV lower."], "states": {"on the face": {"formation_energy_eV": {"from": "H2O less H2, in the gas", "rev-vdW-DF2": -1.36, "RPBE": -0.91, "BEEF-vdW": -1.2, "r²SCAN+rVV10": -1.33, "range": "0.45 eV, 38% of their mean size", "signs": "agree"}, "in_rev-vdW-DF2": {"depth_Å": -1.17, "height_over_the_clean_face's_outermost_atoms_Å": 0.35, "nearest_neighbours_Å": {"Si": [1.71], "Ti": [2.11, 2.11]}, "bader_charge_e": -1.4, "largest_move_of_a_film_atom_Å": 0.33, "strain_energy_of_the_film_without_its_guests_on_the_structures_mesh_eV": 0.4, "wavenumbers_cm-1": "302 339 587", "it_and_its_neighbours_Å": "O 0.00 0.00 0.35; Si 1.39 -0.96 0.10; Ti -1.18 -1.15 -0.97; Ti 0.66 1.50 -0.97"}}, "shallow": {"formation_energy_eV": {"from": "H2O less H2, in the gas", "rev-vdW-DF2": 0.86, "RPBE": 1.47, "BEEF-vdW": 1.21, "r²SCAN+rVV10": 0.96, "range": "0.61 eV, 54% of their mean size", "signs": "agree"}, "energy_over_that_on_the_face_eV": {"rev-vdW-DF2": 2.22, "RPBE": 2.38, "BEEF-vdW": 2.41, "r²SCAN+rVV10": 2.28, "range": "0.19 eV, 8% of their mean size", "signs": "agree"}, "in_rev-vdW-DF2": {"depth_Å": 1.62, "height_over_the_clean_face's_outermost_atoms_Å": -2.45, "nearest_neighbours_Å": {"Si": [1.77, 1.81], "Ti": [2.15, 2.17]}, "bader_charge_e": -1.64, "largest_move_of_a_film_atom_Å": 0.79, "strain_energy_of_the_film_without_its_guests_on_the_structures_mesh_eV": 0.87, "wavenumbers_cm-1": "315 407 532", "it_and_its_neighbours_Å": "O 0.00 0.00 -2.45; Si 1.02 -0.39 -1.05; Si -1.61 -0.58 -3.02; Ti 0.45 0.15 -4.54; Ti -1.12 1.22 -1.06"}}, "deep": {"formation_energy_eV": {"from": "H2O less H2, in the gas", "rev-vdW-DF2": 1.49, "RPBE": 2.08, "BEEF-vdW": 1.86, "r²SCAN+rVV10": 1.67, "range": "0.59 eV, 33% of their mean size", "signs": "agree"}, "energy_over_that_on_the_face_eV": {"rev-vdW-DF2": 2.85, "RPBE": 3.0, "BEEF-vdW": 3.07, "r²SCAN+rVV10": 3.0, "range": "0.22 eV, 7% of their mean size", "signs": "agree"}, "in_rev-vdW-DF2": {"depth_Å": 3.07, "height_over_the_clean_face's_outermost_atoms_Å": -3.74, "nearest_neighbours_Å": {"Si": [1.7, 1.83], "Ti": [2.08, 2.08]}, "bader_charge_e": -1.65, "largest_move_of_a_film_atom_Å": 0.37, "strain_energy_of_the_film_without_its_guests_on_the_structures_mesh_eV": 0.93, "wavenumbers_cm-1": "319 488 600", "it_and_its_neighbours_Å": "O 0.00 0.00 -3.74; Si 1.34 -0.92 -3.24; Si -1.41 0.97 -3.10; Ti -1.42 -1.33 -4.49; Ti 0.74 1.80 -4.49"}}}, "barriers": {"rates": "By transition-state theory for one atom, at kT/h over the highest in free energy of the top and the two states, with no tunnelling or count of equivalent paths. Only that atom vibrates, harmonically and as in rev-vdW-DF2, with modes under 50 cm⁻¹ raised to that. At a top it has the two modes across its own motion.", "°C": [200, 300, 400], "from the face to the shallow state": {"route": "PET-MAD's route has 1 saddle. DFT tried the tops of 3 routes.", "inward": {"barrier_eV": {"rev-vdW-DF2": 2.68, "RPBE": 2.68, "BEEF-vdW": 2.72, "r²SCAN+rVV10": 2.67, "range": "0.05 eV, 2% of their mean size"}, "rev-vdW-DF2_zero_point_change_to_the_top_eV": -0.01, "rev-vdW-DF2_prefactor_at_300_°C_per_s": "5.3e+12", "log10_rate_constant_per_s": {"rev-vdW-DF2": [-15.8, -10.8, -7.3], "RPBE": [-15.7, -10.7, -7.2], "BEEF-vdW": [-16.2, -11.1, -7.5], "r²SCAN+rVV10": [-15.6, -10.7, -7.2], "range": [0.6, 0.4, 0.3]}}, "outward": {"barrier_eV": {"rev-vdW-DF2": 0.46, "RPBE": 0.3, "BEEF-vdW": 0.31, "r²SCAN+rVV10": 0.39, "range": "0.16 eV, 44% of their mean size"}, "rev-vdW-DF2_zero_point_change_to_the_top_eV": -0.01, "rev-vdW-DF2_prefactor_at_300_°C_per_s": "5.9e+12", "log10_rate_constant_per_s": {"rev-vdW-DF2": [8.0, 8.8, 9.4], "RPBE": [9.7, 10.3, 10.6], "BEEF-vdW": [9.6, 10.2, 10.6], "r²SCAN+rVV10": [8.8, 9.5, 10.0], "range": [1.7, 1.5, 1.2]}}, "top_in_rev-vdW-DF2": {"depth_Å": 0.93, "height_over_the_clean_face's_outermost_atoms_Å": -2.01, "nearest_neighbours_Å": {"Si": [1.71, 1.78], "Ti": [2.01]}, "bader_charge_e": -1.62, "largest_move_of_a_film_atom_Å": 1.52, "strain_energy_of_the_film_without_its_guests_on_the_structures_mesh_eV": 1.18, "wavenumbers_cm-1": "430 629", "it_and_its_neighbours_Å": "O 0.00 0.00 -2.01; Si 1.67 -0.31 -1.87; Si -1.40 -0.36 -3.06; Ti -0.80 1.61 -1.11"}, "minima_on_its_two_sides_in_rev-vdW-DF2": {"outer": {"is": "with one of the film's atoms moved by over 1.5 Å", "depth_Å": 0.19, "eV_against_the_top_on_the_structures_mesh": -0.56}, "inner": {"is": "shallow", "depth_Å": 1.62, "eV_against_the_top_on_the_structures_mesh": -0.4}}}, "from the shallow state to the deep state": {"route": "PET-MAD's route has 2 saddles, of which DFT tried the highest 2.", "inward": {"barrier_eV": {"rev-vdW-DF2": 1.06, "RPBE": 1.0, "BEEF-vdW": 1.07, "r²SCAN+rVV10": 1.17, "range": "0.17 eV, 16% of their mean size"}, "rev-vdW-DF2_zero_point_change_to_the_top_eV": -0.01, "rev-vdW-DF2_prefactor_at_300_°C_per_s": "6.1e+12", "log10_rate_constant_per_s": {"rev-vdW-DF2": [1.6, 3.6, 5.0], "RPBE": [2.2, 4.1, 5.4], "BEEF-vdW": [1.5, 3.5, 4.9], "r²SCAN+rVV10": [0.4, 2.6, 4.2], "range": [1.8, 1.5, 1.2]}}, "outward": {"barrier_eV": {"rev-vdW-DF2": 0.43, "RPBE": 0.39, "BEEF-vdW": 0.42, "r²SCAN+rVV10": 0.46, "range": "0.07 eV, 16% of their mean size"}, "rev-vdW-DF2_zero_point_change_to_the_top_eV": -0.02, "rev-vdW-DF2_prefactor_at_300_°C_per_s": "7.2e+12", "log10_rate_constant_per_s": {"rev-vdW-DF2": [8.5, 9.3, 9.8], "RPBE": [8.9, 9.7, 10.2], "BEEF-vdW": [8.6, 9.4, 9.9], "r²SCAN+rVV10": [8.2, 9.0, 9.6], "range": [0.7, 0.7, 0.6]}}, "top_in_rev-vdW-DF2": {"depth_Å": 2.47, "height_over_the_clean_face's_outermost_atoms_Å": -3.25, "nearest_neighbours_Å": {"Si": [1.71, 1.82], "Ti": [2.0]}, "bader_charge_e": -1.62, "largest_move_of_a_film_atom_Å": 0.68, "strain_energy_of_the_film_without_its_guests_on_the_structures_mesh_eV": 1.35, "wavenumbers_cm-1": "410 613", "it_and_its_neighbours_Å": "O 0.00 0.00 -3.25; Si 0.71 -1.56 -3.27; Si -1.72 0.53 -3.02; Ti 0.28 1.40 -4.64"}, "minima_on_its_two_sides_in_rev-vdW-DF2": {"outer": {"is": "shallow", "depth_Å": 1.78, "eV_against_the_top_on_the_structures_mesh": -0.72}, "inner": {"is": "deep", "depth_Å": 3.06, "eV_against_the_top_on_the_structures_mesh": -0.44}}}}, "doubts": ["Some of these results are doubtful; see the notes after them."], "notes_on_the_results": {"doubts": ["The shallow state isn't the lowest that was found. A structure with one of the film's atoms moved by over 1.5 Å lies 0.15 eV lower, in rev-vdW-DF2 on the structures' mesh, and such structures weren't sought for themselves."]}, "run_times": ["rev-vdW-DF2 single points on a crystal at several volumes in VASP (6 atoms): 1,139 s on 16 vCPUs (AMD EPYC).", "RPBE single points on a crystal at several volumes in VASP (6 atoms): 303 s on 16 vCPUs (Intel Xeon).", "BEEF-vdW single points on a crystal at several volumes in VASP (6 atoms): 1,017 s on 16 vCPUs (AMD EPYC).", "r²SCAN+rVV10 single points on a crystal at several volumes in VASP (6 atoms): 1,072 s on 16 vCPUs (AMD EPYC).", "a search with the learned potential PET-MAD, 6 runs (72 to 73 atoms): 19 to 3,185 s each on 16 vCPUs (AMD EPYC, Intel Xeon).", "rev-vdW-DF2 relaxation of a slab in VASP, with the learned potential PET-MAD choosing the steps, 17 runs (72 to 73 atoms): 351 to 2,235 s each on 16 vCPUs (AMD EPYC, Intel Xeon).", "rev-vdW-DF2 single point on a slab in VASP, with Bader's charges by critic2, 8 runs (72 to 73 atoms): 723 to 1,589 s each on 16 vCPUs (AMD EPYC, Intel Xeon).", "RPBE, BEEF-vdW and r²SCAN+rVV10 single points on a slab in VASP, 6 runs (72 to 73 atoms): 4,166 to 4,980 s each on 16 vCPUs (AMD EPYC, Intel Xeon).", "rev-vdW-DF2 test for spin in VASP (72 atoms): 1,034 s on 16 vCPUs (Intel Xeon).", "rev-vdW-DF2 test for spin, force constants of a guest, and single point without it in VASP, 5 runs (73 atoms): 1,520 to 2,847 s each on 16 vCPUs (AMD EPYC, Intel Xeon).", "rev-vdW-DF2 search for a saddle in VASP, with the learned potential PET-MAD choosing the steps, 5 runs (73 atoms): 837 to 2,134 s each on 16 vCPUs (AMD EPYC, Intel Xeon).", "rev-vdW-DF2 relaxations from a saddle's two sides in VASP, with the learned potential PET-MAD choosing the steps, 2 runs (73 atoms): 1,834 to 2,252 s each on 16 vCPUs (AMD EPYC).", "rev-vdW-DF2 relaxation of a molecule, and its single points in four functionals, in VASP, 2 runs (2 to 3 atoms): 132 to 209 s each on 16 vCPUs (AMD EPYC)."]}